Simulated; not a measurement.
{"formula": "AgZnFeF6", "space_group": "P-31c", "property": "dielectric response", "method": {"name": "r²SCAN+U (U = 2.5 eV on Fe) finite displacements for the vibrations and the Born charges, by forces and Berry phases, and HSE06 perturbation theory for the electronic permittivity, at 0 K, in its magnetic order and averaged over that order's domains", "program": "dft", "known_error": "In our tests of this method on magnetic insulators in which HSE06 gave a value, most of them with a U, the electronic permittivity was typically 5% from the measured one (12 crystals, whose mean errors reached 10%), and the static one typically 7% (15, many measured at room temperature, whose mean errors reached 21%)."}, "notes": ["Perturbation theory here doesn't take r²SCAN with spin, so the electronic permittivity is HSE06's, on the same structure.", "The indices and the reflectance, at normal incidence, hold well below the gap and above the vibrations, and the polarisability is by Clausius and Mossotti's relation. A single permittivity is a mean over directions, and the single index and the reflectance follow from the mean electronic permittivity. The principal indices are listed lowest first, and the birefringence is their spread.", "Tensors have x along a and y in the plane of a and b, and a Born tensor is that of the atom at its site's listed position, with a row for each direction of the field.", "The listed frequencies are harmonic, at Γ and transverse, with each degenerate set given once. Stability away from Γ wasn't calculated.", "The remaining notes are on the crystal's structure and ground state.", "In our tests on five chlorides and bromides, the gap in r²SCAN with a U was up to 1.5 eV too narrow. We have tested no fluoride, whose gap may be several eV too narrow.", "r²SCAN+U can choose the wrong magnetic order, or give one to a crystal that really has none."], "values": {"static_permittivity": 6.77, "electronic_permittivity": 2.44, "ionic_permittivity": 4.32, "refractive_index": 1.56, "principal_refractive_indices": [1.532, 1.577, 1.577], "birefringence": 0.045, "reflectance_below_the_gap": 0.048, "electronic_polarisability_Å3_per_formula_unit": 9.58, "static_permittivity_tensor": [[7.02, 0, 0], [0, 7.02, 0], [0, 0, 6.25]], "electronic_permittivity_tensor": [[2.49, 0, 0], [0, 2.49, 0], [0, 0, 2.35]], "born_charges_e": [{"site": "Ag", "mean": 1.37, "tensor": [[1.33, 0.01, 0], [-0.01, 1.33, 0], [0, 0, 1.45]]}, {"site": "Zn", "mean": 2.22, "tensor": [[2.49, 0, 0], [0, 2.49, 0], [0, 0, 1.68]]}, {"site": "Fe", "mean": 3.33, "tensor": [[3.55, 0, 0], [0, 3.55, 0], [0, 0, 2.89]]}, {"site": "F", "mean": -1.15, "tensor": [[-1.23, -0.24, 0.05], [-0.33, -1.23, -0.4], [0.01, -0.4, -1.0]]}], "infrared_active_frequencies_cm-1": [74, 76, 97, 110, 112, 185, 188, 248, 263, 333, 357, 359, 445, 466], "permittivity_that_each_adds": [0.02, 0.86, 0.77, 0.01, 0.0, 0.82, 0.0, 0.1, 0.03, 0.16, 0.68, 0.34, 0.28, 0.26], "other_optical_frequencies_cm-1": [49, 72, 100, 103, 121, 180, 191, 192, 194, 241, 260, 348, 348, 356, 421, 421, 459, 497, 497, 521], "highest_polar_longitudinal_frequency_cm-1": 544}, "structure": {"cell": {"a": 5.319, "c": 10.102}, "sites": [["Ag", "2b", 0, 0, 0], ["Zn", "2c", "1/3", "2/3", 0.25], ["Fe", "2d", "2/3", "1/3", 0.25], ["F", "12i", 0.0119, 0.3786, 0.6441]], "relaxed_in": "r²SCAN+U (U = 2.5 eV on Fe)", "starting_structure": "a calculated one from the Alexandria database"}, "ground_state": {"method": "r²SCAN+U", "program": "dft", "energy_above_hull_meV_per_atom": 31, "magnetic_order": "antiferromagnetic"}, "notes_on_the_results": {"notes": ["Of the 4.32 that the ions add to the mean permittivity, 0.86 comes from the vibration at 76 cm⁻¹ (kinetic energy 50% Ag and 45% F), 0.82 from that at 185 cm⁻¹ (79% F and 18% Zn) and 0.77 from that at 97 cm⁻¹ (68% Ag and 18% F). The polar vibrations' mean frequency, weighted by what each adds and taken over inverse squares, is 126 cm⁻¹.", "The lowest optical vibration's kinetic energy is 49% F, 28% Zn and 23% Fe, and the highest one's 62% F and 34% Fe.", "The structure's symmetry forbids piezoelectricity.", "For comparison, the crystal was relaxed again and calculated wholly in PBEsol, with a U of 3.5 eV on Fe. Its volume there is 0.2% smaller. Its gap on the k-mesh is then 1.40 eV. That gives a mean electronic permittivity of 3.20 and a static one of 7.96, with the lowest vibration at 44 cm⁻¹. That relaxation, and any run in PBEsol with phonons or Berry phases, count in this record's times, but not in its values."]}, "run_times": {"this_property": ["r²SCAN+U finite-difference Γ-point phonons with their ground state (36 atoms, 45 k-points, spin-polarised): 14 min on 16 vCPUs (AMD EPYC).", "r²SCAN+U single point with Berry-phase polarisation, 28 runs (36 atoms, 72 k-points, spin-polarised): 23 to 89 s each on 16 vCPUs (AMD EPYC), summing to 30 min.", "HSE06 single point (36 atoms, 8 k-points, spin-polarised): 45 s on 16 vCPUs (AMD EPYC).", "HSE06 DFPT permittivity and Born charges with their ground state (36 atoms, 8 k-points, further k-points of its own for the field's response, spin-polarised): 9.4 min on 32 vCPUs (AMD EPYC).", "PBEsol+U single point, 2 runs (36 atoms, spin-polarised): 10 s (24 k-points) and 21 s (90 k-points) on 16 vCPUs (AMD EPYC).", "PBEsol+U relaxation (36 atoms, 24 k-points, spin-polarised, 5 steps): 16 s on 16 vCPUs (AMD EPYC).", "PBEsol+U single point with band energies, 3 runs (36 atoms, 90 k-points, spin-polarised): from 24 s (bands at 10 k-points) to 47 s (bands at 55 k-points) on 16 vCPUs (AMD EPYC), summing to 1.7 min.", "PBEsol+U DFPT Γ-point phonons, permittivity and Born charges with their ground state (36 atoms, 54 k-points, further k-points of its own for the field's response, spin-polarised): 8.3 min on 16 vCPUs (AMD EPYC).", "Together these used 20 vCPU-hours."]}}